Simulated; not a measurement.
{"material": "amorphous Ga₀.₆Al₀.₄O₁.₅ on 3C-SiC", "family": "amorphous insulators on silicon, germanium and other cubic channels", "design": {"channel": "3C-SiC", "host": "Ga", "guest": "Al", "share": 0.4, "nitrogen": 0}, "what": "one periodic stack of amorphous Ga₀.₆Al₀.₄O₁.₅ and 3C-SiC(001), with two interfaces", "formula": "Al16Ga24C60O80Si70", "method": "A stack is periodic, with two abrupt interfaces on 3C-SiC(001), and has no native oxide, interlayer, hydrogen or fixed charge. Both of the channel's faces end in Si. The insulator has just enough extra anions to take the electrons of the faces' cut bonds. The insulator was melted and quenched between the faces by the learned potential PET-MAD, with every mass set to 25 u, under restraints that keep the channel whole, its back bonds free of anions, the anions apart and the film unpolarised. Then r²SCAN relaxed it for up to about eight steps at one k-point, with the channel's inner planes held, and lined up the two sides by the potentials at their atoms. The insulator's edges are medians over 6 cells of the glass alone, which PET-MAD quenched and r²SCAN relaxed. They are from PBE0 with 1/ε∞ of exact exchange, in one snapshot of PET-MAD's zero-point and 300 K vibrations. The channel's edges are HSE06's at r²SCAN's lattice, with the valence edge raised as spin–orbit coupling raises r²SCAN's. The code is our DFT code, but for the channel's lattice and spin–orbit shift and the glass's ε∞, which are VASP's.", "check_against_measurements": {"summary": "This method failed its check, against internal photoemission from one group on 12 channels and photoemission from seven groups on silicon. Between channels, a change in the insulator's conduction edge over the channel's valence edge was 0.68 eV off (root mean square), where 0.5 was allowed and predicting no change gives 0.70. A change of insulator was 0.69 eV off for electrons, against 0.64, and 0.87 for holes, against 0.92. Without silica, both were about twice as far off as predicting no change. Against internal photoemission, the conduction edges of insulators other than silica lay 0.5 eV too low on silicon, on average, and 0.5 eV too high on germanium. Barriers for holes were 0.7 eV too high on average, and Al₂O₃'s and HfO₂'s on silicon 0.9 to 2.3 eV too high. Nine of the alloy channels weren't compared, SiGe among them. The channel's gap, which the barrier for electrons subtracts, is unchecked, as are the density, the permittivity and the bonds.", "properties": {}}, "caveats": ["The potential feels no long-range field, and it sets where the ions near the interface end up, and so the interface's dipole. Melting eight pairs again in r²SCAN moved their mean barriers by up to 0.7 eV, and the standard errors leave that out.", "A stack has a gap if r²SCAN gives it over 0.3 eV at its one k-point. The others are averaged in, and the mean is unsound if they are the majority.", "By our own rule, a cell is partly crystallised if its cations' strongest Bragg peak is over half a perfect crystal's. Glassy ones have 0.15 to 0.4 of it, and some lie between.", "The hybrid's gaps of these glasses can miss those of real films by about 2 eV either way. Silica's is 9.9 eV against a measured 8.9 (Afanas'ev and Stesmans, 2000)."], "this_stack": {"electron_barrier_ev": 1.238, "hole_barrier_ev": 1.925, "r2scan_gap_at_one_k_point_ev": 2.643}, "mean_of_all_stacks": {"electron_barrier_ev": 0.498, "hole_barrier_ev": 2.665, "percent_with_a_gap": 100.0}, "partly_crystallised": false, "strongest_bragg_peak_of_the_cations": 0.226, "mean_atom_of_the_channel_faces": {"bonds_to_insulator_anions": 2.05, "bonds_to_insulator_cations": 0.0, "bonds_along_the_face": 0.0, "share_with_under_four_bonds": 0.0}, "largest_force_left_ev_angstrom": 0.103, "quench_ps": 14.4, "structure_from_learned_potential": {"lattice_angstrom": [[8.708, 4.354, 0.0], [-4.354, 8.708, 0.0], [0.0, 0.0, 32.23]], "sites_fractional": [["Si", 0.9881, 0.998, 0.4014], ["Si", 0.2681, 0.1049, 0.4063], ["Si", 0.1688, 0.3997, 0.4056], ["Si", 0.5251, 0.4951, 0.4071], ["Si", 0.3834, 0.8098, 0.4154], ["Si", 0.7026, 0.8978, 0.4019], ["Si", 0.6234, 0.1876, 0.4109], ["Si", 0.8962, 0.2991, 0.3986], ["Si", 0.811, 0.6036, 0.4016], ["Si", 0.0892, 0.6989, 0.4017], ["C", 0.2408, 0.2568, 0.372], ["C", 0.343, 0.9536, 0.3757], ["C", 0.4457, 0.6473, 0.378], ["C", 0.5522, 0.3406, 0.3744], ["C", 0.6487, 0.049, 0.3713], ["C", 0.7515, 0.7492, 0.3698], ["C", 0.8485, 0.4525, 0.3685], ["C", 0.9451, 0.1479, 0.3679], ["C", 0.0444, 0.8491, 0.3697], ["C", 0.1432, 0.5487, 0.3705], ["Si", 0.0976, 0.2003, 0.3364], ["Si", 0.1995, 0.9, 0.3382], ["Si", 0.3002, 0.5981, 0.3396], ["Si", 0.3981, 0.2995, 0.3394], ["Si", 0.4945, 0.0005, 0.3393], ["Si", 0.5952, 0.699, 0.3389], ["Si", 0.697, 0.3977, 0.3371], ["Si", 0.7957, 0.0991, 0.3361], ["Si", 0.8986, 0.7997, 0.3359], ["Si", 0.9987, 0.4999, 0.3356], ["C", 0.15, 0.05, 0.304], ["C", 0.45, 0.15, 0.304], ["C", 0.35, 0.45, 0.304], ["C", 0.65, 0.55, 0.304], ["C", 0.55, 0.85, 0.304], ["C", 0.85, 0.95, 0.304], ["C", 0.75, 0.25, 0.304], ["C", 0.05, 0.35, 0.304], ["C", 0.95, 0.65, 0.304], ["C", 0.25, 0.75, 0.304], ["Si", 0.0, 0.0, 0.2702], ["Si", 0.3, 0.1, 0.2702], ["Si", 0.2, 0.4, 0.2702], ["Si", 0.5, 0.5, 0.2702], ["Si", 0.4, 0.8, 0.2702], ["Si", 0.7, 0.9, 0.2702], ["Si", 0.6, 0.2, 0.2702], ["Si", 0.9, 0.3, 0.2702], ["Si", 0.8, 0.6, 0.2702], ["Si", 0.1, 0.7, 0.2702], ["C", 0.25, 0.25, 0.2364], ["C", 0.35, 0.95, 0.2364], ["C", 0.45, 0.65, 0.2364], ["C", 0.55, 0.35, 0.2364], ["C", 0.65, 0.05, 0.2364], ["C", 0.75, 0.75, 0.2364], ["C", 0.85, 0.45, 0.2364], ["C", 0.95, 0.15, 0.2364], ["C", 0.05, 0.85, 0.2364], ["C", 0.15, 0.55, 0.2364], ["Si", 0.1, 0.2, 0.2026], ["Si", 0.2, 0.9, 0.2026], ["Si", 0.3, 0.6, 0.2026], ["Si", 0.4, 0.3, 0.2026], ["Si", 0.5, 1.0, 0.2026], ["Si", 0.6, 0.7, 0.2026], ["Si", 0.7, 0.4, 0.2026], ["Si", 0.8, 0.1, 0.2026], ["Si", 0.9, 0.8, 0.2026], ["Si", 1.0, 0.5, 0.2026], ["C", 0.15, 0.05, 0.1689], ["C", 0.45, 0.15, 0.1689], ["C", 0.35, 0.45, 0.1689], ["C", 0.65, 0.55, 0.1689], ["C", 0.55, 0.85, 0.1689], ["C", 0.85, 0.95, 0.1689], ["C", 0.75, 0.25, 0.1689], ["C", 0.05, 0.35, 0.1689], ["C", 0.95, 0.65, 0.1689], ["C", 0.25, 0.75, 0.1689], ["Si", 0.0, 0.0, 0.1351], ["Si", 0.3, 0.1, 0.1351], ["Si", 0.2, 0.4, 0.1351], ["Si", 0.5, 0.5, 0.1351], ["Si", 0.4, 0.8, 0.1351], ["Si", 0.7, 0.9, 0.1351], ["Si", 0.6, 0.2, 0.1351], ["Si", 0.9, 0.3, 0.1351], ["Si", 0.8, 0.6, 0.1351], ["Si", 0.1, 0.7, 0.1351], ["C", 0.25, 0.25, 0.1013], ["C", 0.35, 0.95, 0.1013], ["C", 0.45, 0.65, 0.1013], ["C", 0.55, 0.35, 0.1013], ["C", 0.65, 0.05, 0.1013], ["C", 0.75, 0.75, 0.1013], ["C", 0.85, 0.45, 0.1013], ["C", 0.95, 0.15, 0.1013], ["C", 0.05, 0.85, 0.1013], ["C", 0.15, 0.55, 0.1013], ["Si", 0.097, 0.1956, 0.0658], ["Si", 0.2011, 0.8989, 0.0678], ["Si", 0.3003, 0.6, 0.0689], ["Si", 0.399, 0.3029, 0.0683], ["Si", 0.5025, 0.006, 0.0667], ["Si", 0.5999, 0.7058, 0.069], ["Si", 0.6973, 0.4012, 0.0681], ["Si", 0.7988, 0.1017, 0.0645], ["Si", 0.902, 0.8006, 0.068], ["Si", 0.0002, 0.4942, 0.0682], ["C", 0.1529, 0.0422, 0.031], ["C", 0.4495, 0.1583, 0.0333], ["C", 0.3475, 0.4532, 0.0349], ["C", 0.6483, 0.5574, 0.0371], ["C", 0.5561, 0.8561, 0.0326], ["C", 0.8561, 0.9477, 0.03], ["C", 0.7392, 0.255, 0.0311], ["C", 0.0431, 0.3433, 0.0311], ["C", 0.9548, 0.6472, 0.0371], ["C", 0.2542, 0.7489, 0.0348], ["Si", 0.0168, 0.965, 0.9952], ["Si", 0.303, 0.1062, 0.0005], ["Si", 0.1999, 0.3949, 0.0014], ["Si", 0.4961, 0.522, 0.004], ["Si", 0.4024, 0.8036, 0.0026], ["Si", 0.7126, 0.8805, 0.9968], ["Si", 0.5783, 0.2385, 0.9952], ["Si", 0.8781, 0.3213, 0.9959], ["Si", 0.8019, 0.6029, 0.0061], ["Si", 0.1068, 0.6802, 0.0035], ["O", 0.56, 0.8508, 0.426], ["O", 0.7177, 0.3696, 0.5037], ["O", 0.4494, 0.6625, 0.9776], ["O", 0.4587, 0.4081, 0.5876], ["O", 0.8587, 0.3614, 0.5784], ["O", 0.4777, 0.8643, 0.6417], ["O", 0.5371, 0.5674, 0.6656], ["O", 0.8513, 0.477, 0.9784], ["O", 0.6646, 0.9819, 0.816], ["Ga", 0.1831, 0.2951, 0.6626], ["Al", 0.4475, 0.581, 0.5677], ["O", 0.2351, 0.4509, 0.4498], ["Ga", 0.5676, 0.5496, 0.7237], ["O", 0.6972, 0.3039, 0.8133], ["O", 0.4555, 0.963, 0.8873], ["Al", 0.5241, 0.1907, 0.6938], ["O", 0.2509, 0.2504, 0.9769], ["Ga", 0.8579, 0.0963, 0.923], ["Ga", 0.5016, 0.4007, 0.6428], ["O", 0.0261, 0.3426, 0.4264], ["O", 0.2229, 0.7383, 0.4292], ["O", 0.5229, 0.7617, 0.8132], ["Al", 0.6815, 0.7692, 0.542], ["Ga", 0.8385, 0.7451, 0.7089], ["Al", 0.4078, 0.8788, 0.6929], ["O", 0.738, 0.8558, 0.7464], ["O", 0.8347, 0.1221, 0.5127], ["O", 0.2305, 0.6755, 0.7682], ["O", 0.3456, 0.931, 0.7931], ["Ga", 0.4774, 0.2149, 0.5739], ["O", 0.6036, 0.1097, 0.4576], ["Al", 0.3864, 0.7562, 0.7765], ["O", 0.1532, 0.1149, 0.7446], ["O", 0.2285, 0.9023, 0.551], ["Ga", 0.5328, 0.3275, 0.7833], ["O", 0.3238, 0.6914, 0.5911], ["O", 0.3508, 0.1683, 0.4441], ["O", 0.1702, 0.6712, 0.5174], ["Ga", 0.8798, 0.8924, 0.6154], ["O", 0.8797, 0.1118, 0.779], ["O", 0.4891, 0.4259, 0.4522], ["O", 0.5441, 0.3425, 0.7253], ["Al", 0.7913, 0.1969, 0.6654], ["O", 0.8477, 0.0833, 0.6234], ["O", 0.6169, 0.2512, 0.6471], ["Ga", 0.537, 0.9351, 0.484], ["O", 0.063, 0.8126, 0.9767], ["O", 0.7655, 0.261, 0.4264], ["O", 0.568, 0.5167, 0.7813], ["Ga", 0.0991, 0.0139, 0.696], ["O", 0.7769, 0.7911, 0.6541], ["Al", 0.5182, 0.0051, 0.9337], ["O", 0.1544, 0.5405, 0.9776], ["O", 0.3707, 0.9548, 0.974], ["Ga", 0.6165, 0.5231, 0.4897], ["O", 0.4082, 0.2055, 0.7991], ["Ga", 0.4848, 0.9435, 0.8338], ["Ga", 0.0018, 0.2349, 0.7482], ["Al", 0.6626, 0.1971, 0.5077], ["O", 0.3588, 0.0809, 0.5937], ["O", 0.843, 0.2479, 0.9533], ["O", 0.476, 0.2199, 0.5163], ["O", 0.9048, 0.3989, 0.7616], ["Ga", 0.136, 0.7244, 0.5774], ["O", 0.0683, 0.8771, 0.612], ["Ga", 0.7644, 0.4867, 0.7936], ["O", 0.2273, 0.8622, 0.6947], ["O", 0.1273, 0.3803, 0.6115], ["O", 0.6873, 0.9603, 0.9528], ["O", 0.3614, 0.8778, 0.4671], ["Al", 0.9262, 0.4683, 0.7104], ["O", 0.4214, 0.0505, 0.7129], ["Al", 0.8187, 0.0189, 0.7346], ["O", 0.837, 0.1076, 0.8704], ["Ga", 0.3994, 0.8867, 0.5837], ["O", 0.0373, 0.8936, 0.4859], ["O", 0.9812, 0.6198, 0.591], ["O", 0.8619, 0.382, 0.6638], ["O", 0.7581, 0.732, 0.9778], ["O", 0.6039, 0.6681, 0.5854], ["Al", 0.1075, 0.3278, 0.5575], ["O", 0.0134, 0.4308, 0.5185], ["Al", 0.77, 0.1339, 0.8224], ["O", 0.7601, 0.6152, 0.52], ["Al", 0.8437, 0.4622, 0.5327], ["O", 0.71, 0.8547, 0.4908], ["O", 0.054, 0.1572, 0.5631], ["Ga", 0.3266, 0.09, 0.7634], ["O", 0.7585, 0.5741, 0.7192], ["Ga", 0.3616, 0.3096, 0.4813], ["O", 0.548, 0.3943, 0.977], ["O", 0.5391, 0.1667, 0.9521], ["Al", 0.6958, 0.7991, 0.7978], ["Al", 0.2008, 0.8415, 0.4977], ["O", 0.4713, 0.7434, 0.7263], ["O", 0.6875, 0.1052, 0.7048], ["Ga", 0.1283, 0.7366, 0.7269], ["Ga", 0.8459, 0.1659, 0.571], ["O", 0.0881, 0.364, 0.7075], ["O", 0.9502, 0.6469, 0.4277], ["O", 0.2535, 0.375, 0.5263], ["O", 0.822, 0.8694, 0.562], ["O", 0.0058, 0.0406, 0.9518], ["Ga", 0.9521, 0.4626, 0.6195], ["O", 0.6541, 0.1624, 0.5638], ["O", 0.3693, 0.295, 0.6678], ["O", 0.9764, 0.8856, 0.7206], ["O", 0.0007, 0.6317, 0.6994], ["O", 0.9301, 0.133, 0.7011], ["Ga", 0.8752, 0.9391, 0.5056], ["Ga", 0.6053, 0.7232, 0.6392], ["O", 0.1225, 0.0517, 0.4262], ["O", 0.5277, 0.8857, 0.542], ["O", 0.8446, 0.9528, 0.4255], ["O", 0.8024, 0.6599, 0.809], ["Ga", 0.1619, 0.0414, 0.5946], ["Al", 0.1619, 0.5072, 0.4979], ["O", 0.1492, 0.1122, 0.6498], ["O", 0.6739, 0.5626, 0.4297], ["O", 0.4699, 0.5975, 0.5149]]}, "structure_after_r2scan": {"lattice_angstrom": [[8.708, 4.354, 0.0], [-4.354, 8.708, 0.0], [0.0, 0.0, 32.23]], "sites_fractional": [["Si", 0.9954, 0.9998, 0.4012], ["Si", 0.2762, 0.1041, 0.4054], ["Si", 0.173, 0.3992, 0.4052], ["Si", 0.5297, 0.4954, 0.4079], ["Si", 0.3908, 0.8091, 0.415], ["Si", 0.7103, 0.8979, 0.4015], ["Si", 0.6261, 0.1844, 0.4113], ["Si", 0.8994, 0.3002, 0.3987], ["Si", 0.817, 0.6045, 0.4009], ["Si", 0.0949, 0.6999, 0.4018], ["C", 0.2437, 0.2561, 0.3718], ["C", 0.3477, 0.9525, 0.3753], ["C", 0.4502, 0.6465, 0.3782], ["C", 0.5537, 0.3406, 0.375], ["C", 0.6518, 0.0481, 0.3714], ["C", 0.7559, 0.7492, 0.3694], ["C", 0.8511, 0.4525, 0.3683], ["C", 0.948, 0.1489, 0.3682], ["C", 0.0488, 0.8499, 0.3697], ["C", 0.1462, 0.5489, 0.3705], ["Si", 0.0994, 0.2009, 0.3364], ["Si", 0.2023, 0.9002, 0.3382], ["Si", 0.3025, 0.5984, 0.3397], ["Si", 0.4, 0.3002, 0.3394], ["Si", 0.4974, 0.0003, 0.3393], ["Si", 0.5981, 0.699, 0.339], ["Si", 0.6984, 0.3979, 0.3374], ["Si", 0.7981, 0.0998, 0.3364], ["Si", 0.9019, 0.8006, 0.3358], ["Si", 0.0008, 0.5004, 0.3357], ["C", 0.15, 0.05, 0.304], ["C", 0.45, 0.15, 0.304], ["C", 0.35, 0.45, 0.304], ["C", 0.65, 0.55, 0.304], ["C", 0.55, 0.85, 0.304], ["C", 0.85, 0.95, 0.304], ["C", 0.75, 0.25, 0.304], ["C", 0.05, 0.35, 0.304], ["C", 0.95, 0.65, 0.304], ["C", 0.25, 0.75, 0.304], ["Si", 0.0, 0.0, 0.2702], ["Si", 0.3, 0.1, 0.2702], ["Si", 0.2, 0.4, 0.2702], ["Si", 0.5, 0.5, 0.2702], ["Si", 0.4, 0.8, 0.2702], ["Si", 0.7, 0.9, 0.2702], ["Si", 0.6, 0.2, 0.2702], ["Si", 0.9, 0.3, 0.2702], ["Si", 0.8, 0.6, 0.2702], ["Si", 0.1, 0.7, 0.2702], ["C", 0.25, 0.25, 0.2364], ["C", 0.35, 0.95, 0.2364], ["C", 0.45, 0.65, 0.2364], ["C", 0.55, 0.35, 0.2364], ["C", 0.65, 0.05, 0.2364], ["C", 0.75, 0.75, 0.2364], ["C", 0.85, 0.45, 0.2364], ["C", 0.95, 0.15, 0.2364], ["C", 0.05, 0.85, 0.2364], ["C", 0.15, 0.55, 0.2364], ["Si", 0.1, 0.2, 0.2026], ["Si", 0.2, 0.9, 0.2026], ["Si", 0.3, 0.6, 0.2026], ["Si", 0.4, 0.3, 0.2026], ["Si", 0.5, 1.0, 0.2026], ["Si", 0.6, 0.7, 0.2026], ["Si", 0.7, 0.4, 0.2026], ["Si", 0.8, 0.1, 0.2026], ["Si", 0.9, 0.8, 0.2026], ["Si", 1.0, 0.5, 0.2026], ["C", 0.15, 0.05, 0.1689], ["C", 0.45, 0.15, 0.1689], ["C", 0.35, 0.45, 0.1689], ["C", 0.65, 0.55, 0.1689], ["C", 0.55, 0.85, 0.1689], ["C", 0.85, 0.95, 0.1689], ["C", 0.75, 0.25, 0.1689], ["C", 0.05, 0.35, 0.1689], ["C", 0.95, 0.65, 0.1689], ["C", 0.25, 0.75, 0.1689], ["Si", 0.0, 0.0, 0.1351], ["Si", 0.3, 0.1, 0.1351], ["Si", 0.2, 0.4, 0.1351], ["Si", 0.5, 0.5, 0.1351], ["Si", 0.4, 0.8, 0.1351], ["Si", 0.7, 0.9, 0.1351], ["Si", 0.6, 0.2, 0.1351], ["Si", 0.9, 0.3, 0.1351], ["Si", 0.8, 0.6, 0.1351], ["Si", 0.1, 0.7, 0.1351], ["C", 0.25, 0.25, 0.1013], ["C", 0.35, 0.95, 0.1013], ["C", 0.45, 0.65, 0.1013], ["C", 0.55, 0.35, 0.1013], ["C", 0.65, 0.05, 0.1013], ["C", 0.75, 0.75, 0.1013], ["C", 0.85, 0.45, 0.1013], ["C", 0.95, 0.15, 0.1013], ["C", 0.05, 0.85, 0.1013], ["C", 0.15, 0.55, 0.1013], ["Si", 0.0978, 0.1953, 0.066], ["Si", 0.2011, 0.8986, 0.0678], ["Si", 0.3003, 0.6002, 0.0687], ["Si", 0.3994, 0.3022, 0.0681], ["Si", 0.5025, 0.0048, 0.0667], ["Si", 0.6, 0.7046, 0.069], ["Si", 0.697, 0.4006, 0.0679], ["Si", 0.7988, 0.1009, 0.0641], ["Si", 0.9022, 0.8005, 0.0672], ["Si", 0.0004, 0.4942, 0.0683], ["C", 0.1534, 0.0422, 0.0318], ["C", 0.4493, 0.1568, 0.0333], ["C", 0.3478, 0.453, 0.0351], ["C", 0.6484, 0.5561, 0.0373], ["C", 0.5547, 0.8537, 0.0336], ["C", 0.8561, 0.9488, 0.0288], ["C", 0.7392, 0.2543, 0.0311], ["C", 0.0439, 0.3434, 0.0318], ["C", 0.9547, 0.6451, 0.037], ["C", 0.253, 0.749, 0.0347], ["Si", 0.0213, 0.9665, 0.995], ["Si", 0.3019, 0.1059, 0.0006], ["Si", 0.2004, 0.3956, 0.002], ["Si", 0.4965, 0.5213, 0.0041], ["Si", 0.4026, 0.8029, 0.0028], ["Si", 0.709, 0.8762, 0.997], ["Si", 0.5778, 0.2368, 0.9951], ["Si", 0.8811, 0.3188, 0.9976], ["Si", 0.8022, 0.5991, 0.006], ["Si", 0.1055, 0.6802, 0.0034], ["O", 0.5696, 0.8475, 0.426], ["O", 0.7417, 0.3639, 0.5029], ["O", 0.449, 0.6616, 0.978], ["O", 0.495, 0.4097, 0.5871], ["O", 0.8878, 0.3599, 0.5785], ["O", 0.5164, 0.868, 0.6413], ["O", 0.5821, 0.5688, 0.6658], ["O", 0.8484, 0.4706, 0.9784], ["O", 0.7206, 0.991, 0.8216], ["Ga", 0.2291, 0.2998, 0.661], ["Al", 0.4822, 0.5835, 0.5684], ["O", 0.2473, 0.4453, 0.4486], ["Ga", 0.6149, 0.5522, 0.7233], ["O", 0.7462, 0.3132, 0.8123], ["O", 0.4696, 0.9761, 0.8845], ["Al", 0.5732, 0.1956, 0.6938], ["O", 0.2503, 0.2516, 0.9775], ["Ga", 0.9371, 0.1328, 0.9174], ["Ga", 0.5483, 0.4031, 0.6418], ["O", 0.0296, 0.345, 0.4264], ["O", 0.2306, 0.738, 0.4289], ["O", 0.5742, 0.7724, 0.8139], ["Al", 0.7082, 0.7617, 0.5414], ["Ga", 0.8828, 0.7508, 0.71], ["Al", 0.453, 0.8854, 0.693], ["O", 0.7874, 0.8636, 0.7487], ["O", 0.8584, 0.1164, 0.5122], ["O", 0.2799, 0.686, 0.7693], ["O", 0.3999, 0.9388, 0.791], ["Ga", 0.5051, 0.2164, 0.5729], ["O", 0.6214, 0.1008, 0.4584], ["Al", 0.4393, 0.763, 0.7765], ["O", 0.2019, 0.1227, 0.7435], ["O", 0.2572, 0.8991, 0.5514], ["Ga", 0.58, 0.3362, 0.7836], ["O", 0.3587, 0.6926, 0.5923], ["O", 0.3726, 0.1636, 0.4415], ["O", 0.201, 0.666, 0.5188], ["Ga", 0.9142, 0.8904, 0.6147], ["O", 0.9283, 0.1189, 0.7775], ["O", 0.5014, 0.4292, 0.4542], ["O", 0.5923, 0.3463, 0.7256], ["Al", 0.8375, 0.2001, 0.6651], ["O", 0.8849, 0.0831, 0.6228], ["O", 0.6649, 0.2566, 0.6474], ["Ga", 0.5567, 0.9241, 0.4837], ["O", 0.0592, 0.8119, 0.9768], ["O", 0.7673, 0.2624, 0.426], ["O", 0.613, 0.5253, 0.781], ["Ga", 0.1449, 0.0205, 0.6951], ["O", 0.8149, 0.7947, 0.6556], ["Al", 0.517, 0.0057, 0.9337], ["O", 0.1537, 0.5398, 0.9779], ["O", 0.3686, 0.954, 0.974], ["Ga", 0.6434, 0.5202, 0.4891], ["O", 0.4571, 0.212, 0.7988], ["Ga", 0.5316, 0.9537, 0.834], ["Ga", 0.0511, 0.2422, 0.7473], ["Al", 0.686, 0.1906, 0.5069], ["O", 0.3896, 0.0809, 0.5924], ["O", 0.8595, 0.2306, 0.9564], ["O", 0.4999, 0.2175, 0.5157], ["O", 0.9564, 0.406, 0.7613], ["Ga", 0.1713, 0.7246, 0.5791], ["O", 0.1027, 0.8793, 0.6135], ["Ga", 0.8138, 0.4953, 0.7927], ["O", 0.2729, 0.8694, 0.6955], ["O", 0.1641, 0.3789, 0.6096], ["O", 0.6683, 0.9446, 0.9541], ["O", 0.3765, 0.8719, 0.4676], ["Al", 0.975, 0.4747, 0.71], ["O", 0.4688, 0.0572, 0.7121], ["Al", 0.8687, 0.0241, 0.7339], ["O", 0.924, 0.1501, 0.8651], ["Ga", 0.4321, 0.8877, 0.584], ["O", 0.0584, 0.8858, 0.4866], ["O", 0.0179, 0.6253, 0.5947], ["O", 0.9057, 0.3865, 0.6642], ["O", 0.76, 0.7285, 0.9785], ["O", 0.6387, 0.6674, 0.5866], ["Al", 0.1391, 0.3237, 0.5565], ["O", 0.0413, 0.4275, 0.5189], ["Al", 0.8247, 0.147, 0.8214], ["O", 0.791, 0.6086, 0.5201], ["Al", 0.8695, 0.4535, 0.5316], ["O", 0.7324, 0.8453, 0.4901], ["O", 0.0842, 0.1547, 0.5618], ["Ga", 0.375, 0.0982, 0.7627], ["O", 0.8056, 0.5782, 0.7203], ["Ga", 0.383, 0.3016, 0.48], ["O", 0.547, 0.3932, 0.9774], ["O", 0.539, 0.1673, 0.9519], ["Al", 0.7479, 0.8087, 0.8003], ["Al", 0.2218, 0.8361, 0.4986], ["O", 0.5194, 0.7501, 0.7257], ["O", 0.7353, 0.1076, 0.7046], ["Ga", 0.1752, 0.7457, 0.7283], ["Ga", 0.873, 0.163, 0.5703], ["O", 0.1364, 0.3714, 0.7058], ["O", 0.955, 0.6482, 0.4272], ["O", 0.283, 0.3734, 0.5252], ["O", 0.8485, 0.8653, 0.5621], ["O", 0.0463, 0.0425, 0.9512], ["Ga", 0.9887, 0.4609, 0.6182], ["O", 0.6811, 0.1624, 0.5637], ["O", 0.4152, 0.2991, 0.667], ["O", 0.0205, 0.8948, 0.72], ["O", 0.047, 0.6402, 0.7019], ["O", 0.9778, 0.1412, 0.7001], ["Ga", 0.8957, 0.9327, 0.5049], ["Ga", 0.6444, 0.7273, 0.6398], ["O", 0.1306, 0.0536, 0.4261], ["O", 0.557, 0.8849, 0.542], ["O", 0.8529, 0.9525, 0.4252], ["O", 0.8517, 0.6662, 0.8099], ["Ga", 0.1928, 0.0415, 0.5939], ["Al", 0.1878, 0.505, 0.4976], ["O", 0.1923, 0.1171, 0.6486], ["O", 0.6815, 0.5635, 0.4296], ["O", 0.5103, 0.6104, 0.5164]]}, "definitions": "The barrier for holes is the channel's valence edge less the insulator's, and that for electrons is the insulator's conduction edge less the channel's. By our own rule, the glass's valence edge passes over one filled level for every 20 anions, which in oxides usually puts it 0.2 to 0.7 eV under the highest, and with nitrogen can put it further. Its conduction edge passes over up to as many empty levels that are spread over fewer than ten atoms.", "run_times": ["r²SCAN and HSE06 on the channel's crystal in our DFT code (8 atoms): 9 s on 16 vCPUs (AMD EPYC).", "melt, quench and vibrations of the glass with PET-MAD, 6 runs (125 atoms): 1,431 to 3,516 s each on 4 vCPUs (AMD EPYC, Intel Xeon).", "r²SCAN relaxation of the glass in our DFT code, 6 runs (125 atoms): 185 to 654 s each on 16 vCPUs (AMD EPYC, Intel Xeon).", "levels of the glass in our DFT code, once with HSE06 and twice with dielectric-dependent PBE0, 6 runs (125 atoms): 289 to 630 s each on 16 vCPUs (AMD EPYC, Intel Xeon).", "melt and quench of the insulator on the channel with PET-MAD, 10 runs (250 atoms): 720 to 1,575 s each on 16 vCPUs (AMD EPYC, Intel Xeon).", "r²SCAN relaxation of the stack in our DFT code, 10 runs (250 atoms): 101 to 225 s each on 16 vCPUs (AMD EPYC, Intel Xeon)."]}